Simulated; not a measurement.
{"formula": "Zn2InSbO6", "space_group": "R3", "property": "surface energy and band edges", "of": {"face": "(1 0 -1 1)", "terminations": ["half a plane of O, with Zn at 0.40 Å, O at 0.79 Å and O at 1.24 Å beneath it as cut", "half a plane of O, with In at 0.55 Å beneath it as cut"]}, "method": {"name": "r²SCAN on a slab, with HSE06 for the band edges that are marked so", "program": "dft", "known_error": "We haven't tested such a face's values against measurement."}, "notes": ["The surface stress is rough: in our test on one face of a metal, it went from 0.8 to 1.9 N/m with the mesh and the thickness.", "The cut leaves half of one plane on each side, and a face that ends in a whole plane can have very different values.", "The cut breaks 11.5 Zn–O (1.98 to 2.32 Å), 9.6 In–O (2.12 to 2.22 Å) and 1.9 Sb–O (1.98 Å) bonds per nm², for the two new faces together.", "The slab's two sides differ, so its energy and stress are their means, and any pair of numbers is in the order of the terminations.", "The slab is bare and stoichiometric. A learned potential (PET-OMat) chose its cut and starting positions, from which r²SCAN relaxed it, with its middle held. A reconstruction may have been missed.", "The values leave out spin–orbit coupling.", "The remaining notes are on the crystal's structure and ground state.", "The gap of an oxide of Zn, Cd, In or tetravalent Sn in r²SCAN is often half the real one."], "caution": "Some of these results are doubtful; see the notes after them.", "structure": {"cell": {"a": 5.281, "c": 14.074}, "sites": [["Zn", "3a", 0, 0, 0], ["Zn", "3a", 0, 0, 0.4951], ["In", "3a", 0, 0, 0.218], ["Sb", "3a", 0, 0, 0.7113], ["O", "9b", 0.0022, 0.7089, 0.6197], ["O", "9b", 0.0271, 0.339, 0.7808]], "relaxed_in": "r²SCAN", "starting_structure": "a calculated one, made by putting other elements into a structure from the Materials Project or the Crystallography Open Database and relaxing it with the learned potential PET-OMat", "slab": {"atoms": 100, "thickness_A": 21.7, "surface_cell": {"a": 5.6, "b": 9.33, "gamma": 93.7}}}, "values": {"mean_surface_energy_J_per_m2": 1.79, "ionisation_energy_eV": null, "electron_affinity_eV": null, "mean_tensile_surface_stress_averaged_over_directions_N_per_m": -1.6, "outer_atoms_move_out_from_slab_middle_A": [{"O": -0.01}, {"O": 0.08}]}, "ground_state": {"method": "r²SCAN", "program": "dft", "energy_above_hull_meV_per_atom": 13, "magnetic_order": "none"}, "notes_on_the_results": {"notes": ["Once relaxed, the slab seems to have an electric field inside, which tilts its levels from one face to the other. So its levels are unreliable, and aren't given as values.", "Relaxing forms new Zn–O bonds of 1.97 Å in place of severed ones.", "It moves In atoms by up to 1.1 Å, so the values are of a face that has rearranged, and may no longer end as it was cut.", "The slab has no gap, because its faces have states of their own or charge passes between them. Moments or a larger reconstruction could open a gap and lower the energy.", "Another cut of this face, which the learned potential puts about as low or lower, wasn't calculated to the end or failed a check."]}, "run_times": {"this_property": ["The learned potential PET-OMat, first guess at the structure, which DFT may not use (10 atoms): 8 s on 4 vCPUs (AMD EPYC).", "The learned potential PET-OMat, screening and relaxations of candidate slabs, 5 runs (at most 128 atoms): from 1.9 min (1 face) to 7.7 min (14 faces) on 16 vCPUs (AMD EPYC), summing to 17 min.", "r²SCAN single point, 26 runs: from 11 s (20 atoms, 72 k-points) to 6.5 min (100 atoms, 60 k-points, cell with vacuum) on 16 vCPUs (AMD EPYC), summing to 42 min.", "r²SCAN single point, 6 runs: from 15 s (10 atoms, 96 k-points) to 31 s (40 atoms, 6 k-points, cell with vacuum) on 4 vCPUs (AMD EPYC), summing to 1.9 min.", "r²SCAN single point, 5 runs: from 9 s (10 atoms, 120 k-points) to 2.5 min (80 atoms, 12 k-points, cell with vacuum) on 4 vCPUs, summing to 5.0 min.", "r²SCAN relaxation in a fixed cell, 5 runs (cell with vacuum): from 28 s (60 atoms, 6 k-points, 5 steps) to 3.3 min (100 atoms, 28 k-points, 4 steps) on 16 vCPUs (AMD EPYC), summing to 9.4 min.", "HSE06 single point with band energies (10 atoms, 98 k-points, bands at 2 k-points): 29 s on 16 vCPUs (AMD EPYC).", "r²SCAN single point with band energies, 2 runs (10 atoms, bands at 1 k-point): 8 s (98 k-points) and 8 s (4×4×4 k-mesh) on 4 vCPUs (AMD EPYC).", "r²SCAN single point with band energies, 2 runs (12 k-points, cell with vacuum): 76 s (60 atoms, bands at 29 k-points) and 3.1 min (120 atoms, bands at 17 k-points) on 16 vCPUs (AMD EPYC).", "HSE06 single point, 3 runs (cell with vacuum): from 50 s (40 atoms, 6 k-points) to 4.8 min (80 atoms, 6 k-points) on 16 vCPUs (AMD EPYC), summing to 9.6 min.", "r²SCAN relaxation in a fixed cell (80 atoms, 6 k-points, cell with vacuum, 5 steps): 5 s on one H100 GPU.", "r²SCAN relaxation in a fixed cell (40 atoms, 9 k-points, cell with vacuum, 5 steps): 75 s on 4 vCPUs (AMD EPYC).", "Together these used 23 vCPU-hours and 5 s of an H100.", "These runs were for 7 cuts of its faces together."]}}